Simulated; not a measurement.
{"formula": "MgHgSe2", "space_group": "Cm", "property": "Raman spectrum", "method": {"name": "harmonic modes at Γ, from force constants by displacements in r²SCAN+rVV10, and Born charges and Raman tensors by perturbation theory in r²SCAN, with Placzek's formula for a powder's areas at 532 nm and 300 K, off resonance", "program": "The DFT code, with our own scripts for the modes, their symmetries and their areas", "known_error": "In our tests on 40 insulators, half of 110 measured Raman lines were met within 1.4%, and nine in ten within 7%; the line of largest area was the one that is measured strongest in 8 of 10 crystals (whose spectra we took from memory), and no efficiency was set against a measured one."}, "notes": ["Strongest means of largest area. Widths aren't calculated, and a narrow line may stand taller.", "Only a few kinds of bond are examined in naming a mode's motion, so it may also stretch others.", "Stability away from Γ wasn't calculated.", "The values leave out spin–orbit coupling.", "The remaining notes are on the crystal's structure and ground state.", "Without spin–orbit coupling, a narrow gap in r²SCAN+rVV10 of a compound of Sb, Te, Hg or Tl can be too wide as well as too narrow."], "caution": "Some of these results are doubtful; see the notes after them.", "structure": {"cell": {"a": 14.17, "b": 4.289, "c": 7.339, "beta": 100.29}, "sites": [["Mg", "2a", 0, 0, 0], ["Mg", "2a", 0.2525, 0, 0.7483], ["Hg", "2a", 0.5027, 0, 0.5032], ["Hg", "2a", 0.75, 0, 0.2372], ["Se", "2a", 0.0693, 0, 0.7], ["Se", "2a", 0.3118, 0, 0.4379], ["Se", "2a", 0.5585, 0, 0.1754], ["Se", "2a", 0.8164, 0, 0.9197]], "relaxed_in": "r²SCAN+rVV10", "starting_structure": "a calculated one from the Alexandria database"}, "values": {"lines_allowed_by_symmetry": 21, "strongest_line_cm-1": 55, "strongest_line_percent_of_area": 55, "strongest_line_efficiency_1e-9_per_cm_per_sr": 1300, "total_efficiency_1e-9_per_cm_per_sr": 2300, "lines": [{"frequency_cm-1": 19, "symmetry": "A″", "area_percent_of_strongest": null, "kinetic_energy_and_motion": "Hg 83%, Se 17%"}, {"frequency_cm-1": 26, "symmetry": "A′", "area_percent_of_strongest": null, "kinetic_energy_and_motion": "Hg 71%, Se 26%"}, {"frequency_cm-1": 36, "symmetry": "A″", "area_percent_of_strongest": null, "kinetic_energy_and_motion": "Se 53%, Hg 30%, Mg 17%"}, {"frequency_cm-1": 47, "symmetry": "A′", "area_percent_of_strongest": null, "kinetic_energy_and_motion": "Hg 73%, Se 22%"}, {"frequency_cm-1": 55, "symmetry": "A′", "area_percent_of_strongest": 100, "kinetic_energy_and_motion": "Se 53%, Hg 29%, Mg 18%"}, {"frequency_cm-1": 58, "symmetry": "A″", "area_percent_of_strongest": 5, "kinetic_energy_and_motion": "Se 75%, Mg 24%"}, {"frequency_cm-1": 107, "symmetry": "A′", "area_percent_of_strongest": 19, "kinetic_energy_and_motion": "Hg 49%, Se 45%; stretches Hg–Se"}, {"frequency_cm-1": 126, "symmetry": "A′", "area_percent_of_strongest": 4, "kinetic_energy_and_motion": "Se 62%, Hg 31%; stretches Hg–Se"}, {"frequency_cm-1": 145, "symmetry": "A″", "area_percent_of_strongest": 5, "kinetic_energy_and_motion": "Se 82%, Hg 17%; stretches Hg–Se"}, {"frequency_cm-1": 146, "symmetry": "A′", "area_percent_of_strongest": 6, "kinetic_energy_and_motion": "Se 80%; stretches Hg–Se"}, {"frequency_cm-1": 151, "symmetry": "A′", "area_percent_of_strongest": 9, "kinetic_energy_and_motion": "Se 85%; stretches Hg–Se"}, {"frequency_cm-1": 153, "symmetry": "A″", "area_percent_of_strongest": 3, "kinetic_energy_and_motion": "Se 84%, Hg 16%; stretches Hg–Se"}, {"frequency_cm-1": 165, "symmetry": "A′", "area_percent_of_strongest": 10, "kinetic_energy_and_motion": "Se 93%; stretches Hg–Se"}, {"frequency_cm-1": 166, "symmetry": "A′", "area_percent_of_strongest": 9, "kinetic_energy_and_motion": "Se 93%; stretches Hg–Se"}, {"frequency_cm-1": 179, "symmetry": "A′", "area_percent_of_strongest": 5, "kinetic_energy_and_motion": "Se 94%; stretches Hg–Se"}, {"frequency_cm-1": 275, "symmetry": "A′", "area_percent_of_strongest": 2, "kinetic_energy_and_motion": "Mg 82%, Se 18%; stretches Mg–Se"}, {"frequency_cm-1": 277, "symmetry": "A′", "area_percent_of_strongest": 2, "kinetic_energy_and_motion": "Mg 84%, Se 16%; stretches Mg–Se"}, {"frequency_cm-1": 279, "symmetry": "A″", "area_percent_of_strongest": 2, "kinetic_energy_and_motion": "Mg 76%, Se 24%; stretches Mg–Se"}, {"frequency_cm-1": 286, "symmetry": "A′", "area_percent_of_strongest": "<1", "kinetic_energy_and_motion": "Mg 79%, Se 20%; stretches Mg–Se"}, {"frequency_cm-1": 288, "symmetry": "A″", "area_percent_of_strongest": "<1", "kinetic_energy_and_motion": "Mg 76%, Se 24%; stretches Mg–Se"}, {"frequency_cm-1": 295, "symmetry": "A′", "area_percent_of_strongest": 2, "kinetic_energy_and_motion": "Mg 88%; stretches Mg–Se"}], "optical_modes_by_where_symmetry_allows_them": {"Raman and infrared": "14A′ + 7A″"}, "mean_electronic_permittivity": 6.66}, "ground_state": {"method": "r²SCAN+rVV10", "program": "dft", "energy_above_hull_meV_per_atom": 35, "magnetic_order": "none"}, "notes_on_the_results": {"notes": ["Its lines under 50 cm⁻¹ aren't counted among the strongest, in the shares or in the efficiencies. They lie close to the laser's own line, and their areas go nearly as the inverse square of an unsure frequency. As calculated, and in percent of the strongest line above 50 cm⁻¹, those areas are 11 at 19, 34 at 26, 246 at 36 and 47 at 47 cm⁻¹.", "In the vibration at 55 cm⁻¹, with the largest move of an atom taken as 0.1 Å, the first-order changes of length include −0.03 to +0.05 Å for Hg–Se (2.66 to 2.67 Å long).", "For the three strongest lines above 50 cm⁻¹, the sites with at least 15% of the kinetic energy are: Se1 (28%), Se4 (25%) and Hg1 (22%) in the A′ line at 55 cm⁻¹; Hg2 (28%), Hg1 (21%) and Se4 (17%) in the A′ line at 107 cm⁻¹; Se4 (55%) and Se2 (32%) in the A′ line at 165 cm⁻¹. An element's sites are numbered in the structure's order.", "With a least direct gap of only 1.03 eV in r²SCAN+rVV10, the Raman strengths are rough, and in our test a gap of 1.2 eV gave ZnO the wrong strongest line. They grow fast as a gap narrows, so any error in the gap shows in them, and a laser of 2.33 eV that is near the real gap, or above it, gives other strengths, by resonance.", "The lowest frequency is too near zero to tell whether the crystal would distort, since for such a vibration a real one under 20 cm⁻¹ can't be told from an imaginary one.", "Polar modes are given at their transverse frequencies, with only the Raman area that is scattered within about 15 cm⁻¹ of those. Their longitudinal and oblique waves scatter at other frequencies, up to 315 cm⁻¹, and are left out of the lines, the total and the shares."]}, "run_times": {"this_property": ["r²SCAN+rVV10 finite-difference Γ-point phonons with their ground state (8 atoms, 120 k-points): 3.6 min on 16 vCPUs (Intel Xeon).", "r²SCAN DFPT permittivity and Born charges with their ground state (8 atoms, 120 k-points, 945-point k-mesh for the density and further k-points of its own for the field's response): 2.2 min on 16 vCPUs (AMD EPYC).", "r²SCAN DFPT Raman tensors and χ⁽²⁾ with their ground state (8 atoms, 108 k-points, 600-point k-mesh for the density and further k-points of its own for the field's response): 15 min on 16 vCPUs (Intel Xeon).", "Together these used 5.5 vCPU-hours."]}}